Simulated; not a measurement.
{"formula": "Sr2Zn7In", "space_group": "P-4m2", "property": "optical response and colour of a metal", "method": {"name": "r²SCAN", "program": "dft", "known_error": "In our tests on 21 metals, its reflectance near 633 nm missed the measured one by 4 percentage points in the median, but by 19 to 28 in copper, TiN and AuAl₂, and in an earlier test by 38 in VN."}, "notes": ["The spectrum is that of independent particles, without local fields or spin–orbit coupling. The free electrons' damping isn't calculated, but taken as 0.1 eV. The transitions between bands are smeared by 0.1 eV, and their lifetimes, which would smooth peaks and dips, are left out.", "A reflectance is a flat surface's at normal incidence, and the colour is that of its mirror reflection in daylight. They and ε are means over polarisations. The film is free-standing and has that mean ε, and the sunlight is AM1.5G. The sphere is far smaller than the wavelength, and a value for a range is a mean over photon energy. The dip is the lowest clear local minimum from 390 to 750 nm, and its place is only rough.", "The lowest plasmon is taken as the first energy at which ε₁ rises through zero with an ε₂ under 2, or under 5 if that zero is sharp. The strongest peak of energy loss can lie far higher. Over 8 eV ε₁ often grazes zero, so the plasmon can be many eV wide, and another zero could have counted. Its energy hasn't been tested against measurement."], "values": {"unscreened_plasma_energy_of_free_electrons_eV": 5.66, "least_unscreened_plasma_energy_over_polarisations_eV": 4.76, "polarisation_of_plasmon_and_onset": "across c", "lowest_plasmon_eV": 10.8, "interband_onset_eV": null, "reflectance_percent": {"450 nm": 55, "550 nm": 71, "633 nm": 67, "650 nm": 67}, "permittivity_at_633_nm": {"ε1": -11, "ε2": 17}, "dip_in_reflectance": {"wavelength_nm": 650, "reflectance_percent": 67}, "interband_ε2": {"0.5 eV": 64, "0.75 eV": 39, "1 eV": 29, "1.25 eV": 23, "1.5 eV": 20, "2 eV": 17, "3 eV": 8.0, "5 eV": 4.1}, "plasmonic_quality_−ε1/ε2_at_633_nm": 0.63, "colour_CIELAB": {"L*": 87, "a*": -8, "b*": 11, "C*": 13}, "sunlight_absorbed_by_an_opaque_piece_percent": 29, "daylight_through_a_10_nm_film_percent": 28, "width_of_hyperbolic_range_eV": 0.0, "absorption_of_a_small_sphere_in_water_um2_per_um3": {"400 to 700 nm": 24, "700 to 1350 nm": 4.4}, "mean_interband_ε2_from_800_to_2500_nm": 32}, "structure": {"cell": {"a": 4.368, "c": 10.951}, "sites": [["Sr", "2g", 0, 0.5, 0.241], ["Zn", "1a", 0, 0, 0], ["Zn", "1b", 0.5, 0.5, 0], ["Zn", "1c", 0.5, 0.5, 0.5], ["Zn", "2g", 0, 0.5, 0.645], ["Zn", "2g", 0, 0.5, 0.878], ["In", "1d", 0, 0, 0.5]], "relaxed_in": "r²SCAN", "starting_structure": "a calculated one from the Alexandria database"}, "ground_state": {"method": "r²SCAN", "program": "dft", "energy_above_hull_meV_per_atom": 43, "magnetic_order": "none"}, "notes_on_the_results": {"notes": ["The free electrons' plasma energy is 5.66 eV (6.1 across c and 4.8 along c). The plasmon is given for light polarised across c, where the crystal conducts best. With the transitions between bands, the lowest plasmon lies at 10.80 eV, where that polarisation's ε₁ rises through zero and ε₂, with the free electrons' part, is 0.59.", "Up to 8 eV, the mean ε₂ of the transitions between bands has a local peak of 9.3 at 3.4 eV. For light polarised across c, the ε₂ of the transitions between bands is already over 1 at 0.3 eV, the lowest energy that is looked at, so no onset is given. A clear window, in which it stays under 1 just above the plasmon, is looked for only where the plasmon lies under 5 eV.", "The absorption of a small sphere of it in water has no strong, clear peak between 0.5 and 5 eV, but rises to 131 μm² per μm³ by 5 eV. The sphere's plasmon needs ε₁ near −3.5 and a small ε₂.", "From 2.87 eV to 2.98 eV, ε₁ is negative for one polarisation and positive for another, and that is the widest of several such stretches. But to count as hyperbolic it has to be larger in size than ε₂ in both, and no such range is 0.05 eV wide. Within that stretch it comes nearest at 2.92 eV, where ε is −4.6 + 7.7i across c and 0.27 + 7.3i along c."]}, "run_times": {"this_property": ["r²SCAN single point with independent-particle optics (10 atoms, 294 k-points, 147-point k-mesh for the optics, 132 bands, k·p interpolation between the k-points): 2.1 min on 4 vCPUs (Intel Xeon)."]}}